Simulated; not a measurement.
{"formula": "RbFe2AuBr8", "space_group": "P-1", "property": "effective masses", "method": {"name": "r²SCAN+U+rVV10 without spin–orbit coupling or phonons, as the bare bands' conductivity masses, averaged over each edge's carriers at 300 K", "program": "The DFT code and BoltzTraP2 26.3.1"}, "notes": ["A carrier's mass is the harmonic mean over directions.", "The distance to the next band is the least at one k-point, among the states within 0.1 eV of the edge.", "Spin–orbit coupling on its heavy atoms can change the masses markedly.", "The moments are held in their order, which a real crystal may have lost at 300 K. Another order, even of nearly the same energy, can halve or double a heavy mass.", "Values are capped at 50 mₑ. A heavier mass is only rough, and the interpolation's noise can make it far too light.", "These masses can depend strongly on the U, and with the same U two codes differed by a quarter in one of our tests. Real carriers in such a crystal may hop as small polarons, which are left out.", "The remaining notes are on the crystal's structure and ground state.", "In our tests on five chlorides and bromides, the gap in r²SCAN with a U was up to 1.5 eV too narrow.", "With spin–orbit coupling a gap in r²SCAN+U+rVV10 is usually too narrow, so it needn't be nearer the real one than the gap without.", "r²SCAN+U+rVV10 can choose the wrong magnetic order, or give one to a crystal that really has none."], "caution": "Some of these results are doubtful; see the notes after them.", "structure": {"cell": {"a": 6.737, "b": 6.787, "c": 9.86, "alpha": 76.23, "beta": 78.42, "gamma": 60.56}, "sites": [["Rb", "1a", 0, 0, 0], ["Fe", "2i", 0.3087, 0.2393, 0.2443], ["Au", "1h", 0.5, 0.5, 0.5], ["Br", "2i", 0.0246, 0.797, 0.6843], ["Br", "2i", 0.2488, 0.5783, 0.3252], ["Br", "2i", 0.3393, 0.3342, 0.9986], ["Br", "2i", 0.3655, 0.0908, 0.6819]], "relaxed_in": "r²SCAN+U+rVV10 (U = 2.5 eV on Fe)", "starting_structure": "a calculated one from the Alexandria database"}, "values": {"electron_mass_mₑ": 19, "electron_masses_by_direction_mₑ": {"at 3° from the normal to the bc plane": 12, "at 3° from b": 18, "at 6° from the normal to the ab plane": "over 50"}, "electron_density_of_states_mass_mₑ": 13, "effective_density_of_conduction_states_at_300_K_per_cm3": 1.1e+21, "distance_to_the_next_conduction_band_of_its_spin_eV": 0.0, "hole_mass_mₑ": 9.1, "hole_masses_by_direction_mₑ": {"at 17° from the normal to the ac plane": 5.2, "at 16° from a": 13, "at 12° from the normal to the ab plane": 17}, "hole_density_of_states_mass_mₑ": 6.0, "effective_density_of_valence_states_at_300_K_per_cm3": 3.6e+20, "distance_to_the_next_valence_band_of_its_spin_eV": 0.08}, "ground_state": {"method": "r²SCAN+U+rVV10", "program": "dft", "energy_above_hull_meV_per_atom": 88, "magnetic_order": "antiferromagnetic"}, "notes_on_the_results": {"notes": ["Electrons: 11.8 mₑ at 3° from the normal to the bc plane, 17.9 at 3° from b and 58 at 6° from the normal to the ab plane, with a harmonic mean of 19.0. Their density-of-states mass, with all bands and valleys, is 12.7 mₑ. At the edge's own wavevector, the next band of its spin lies 0.05 eV higher. Among the states within 0.1 eV of the edge, that vertical distance falls to zero.", "The magnetic cell is twice as large as the crystal's primitive cell. That folds the bands, so the next band can be the same one, brought from another wavevector.", "The remaining notes are on the crystal's structure and ground state.", "The crystal's relaxation began in space group C2/m with 12 atoms in the primitive cell, and didn't keep that symmetry."], "on_the_method": {"known_error": "We have no test on magnets or on bands as narrow as its electrons' and holes', whose masses depend strongly on the functional and the U, and whose real carriers often hop as small polarons."}}, "run_times": {"this_property": ["r²SCAN+U+rVV10 single point with band energies, 5 runs (24 atoms, 72 k-points, spin-polarised): from 31 s (bands at 1 k-point) to 5.4 min (bands at 286 k-points) on 16 vCPUs (Intel Xeon), summing to 18 min.", "BoltzTraP2, band interpolation and Boltzmann transport (24 atoms, 26 bands, 283 irreducible k-points): 9 s on 4 vCPUs (AMD EPYC).", "Together these used 4.7 vCPU-hours."]}}